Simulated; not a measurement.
{"molecule": "CFI", "what": "The cross section and rate for the ionisation of fluoroiodomethylene by electrons, with its polarisability, in the gas", "formula": "CFI", "about": "Each species is calculated as one molecule in vacuum, in its lowest form found. Molecules are chosen to fill series, and some have never been made.", "series": ["The ions of MFI, in the gas", "The ions of CIX, in the gas", "The ions of CFX, in the gas", "The ions of CHₙFI, in the gas", "The ions of CFₙI, in the gas", "The ions of CF₂₋ₙIₙ, in the gas", "The ions of CFClₙI, in the gas", "The ions of CFBrₙI, in the gas", "The ions of CFIₙ, in the gas"], "method": {"structure": "The lowest form found of the neutral, a singlet, from starts that the learned potential OrbMol-v2 proposed. It was relaxed in ωB97X-D3(BJ), in PySCF.", "cross_section": "The binary-encounter-Bethe (BEB) model of Kim and Rudd (Phys. Rev. A 50, 3954), a formula with no fitted constant, on the binding and kinetic energies of Hartree–Fock orbitals from PySCF 2.15.1. Those are in def2-TZVP. The level with the largest share (74%) of the orbital that ωB97X-D3(BJ)'s ion lacks is moved to ωB97M-V's vertical ionisation energy, as is any that lies above that, and the others keep Hartree–Fock's energies, which are often too deep. The rates depend strongly on those levels, so they're rougher than the peak. It's the total over all the ions that a collision gives, but leaves out excitation followed by autoionisation. Orbitals of like energies are listed together. Atoms beyond Ne have that basis uncontracted, and SBKJC core potentials, after Huo and Kim (Chem. Phys. Lett. 319, 576). Ionisation from those cores is left out.", "on_G₀W₀'s_levels": "The same sum, on ωB97X-D3(BJ)'s orbitals in that basis, with their binding energies from PySCF's G₀W₀ (density-fitted, by analytic continuation), and with no level moved. Each estimates a band of the photoelectron spectrum, without spin–orbit coupling, though beyond about 20 eV a real band often breaks up into satellites. Levels that DFT puts deeper than 40 eV only keep DFT's energies, and are marked so. A level's make-up is Löwdin's, in the free atoms' orbitals.", "dipole_and_polarisability": "ωB97M-V without its VV10 term, in PySCF, with all electrons in x2c-TZVPPall and diffuse functions. The polarisability is the electronic part alone, from the dipole in small static fields."}, "checks_against_measurements": ["On 13 measured peak cross sections of main-group molecules (etchants, CO2 and halides of Si, Ga, Ge and Sn), BEB on Hartree–Fock's levels is off by a mean of 1.54 Å² (20.6%), and it misses the limits that were set beforehand (20% in values, 50% in their differences, and 85% of those with the right sign). Its mean signed error is -9.8%, and its largest is 3.71 Å². Its differences between related molecules are 38% off, and 10 of the 11 that are clearly not zero have the right sign. On those 13, BEB on G₀W₀'s levels is off by 22.7%, and misses the limits too. On 7 more (alcohols, oxides of nitrogen and C2H2), which are too few to judge, the two are off by 12.5% and 20.6%, or 16.1% and 19.5% with a rough value for SiMe4.", "The rates, and the cross sections away from the peak, aren't checked.", "On 240 measured photoelectron bands up to 20 eV, of 50 small closed-shell molecules with no metal (matched in order), G₀W₀ is off by a mean of 0.24 eV (1.6%) and at most 1.0 eV, which passes the limit of 3% that was set beforehand. On 58 measured first bands of closed shells, many with heavy atoms, G₀W₀ is off by a mean of 0.15 eV (1.3%) and at most 0.5 eV, which passes the limit of 3% that was set beforehand. Radicals' aren't checked.", "On 16 measured polarisabilities (of hydrides, halides, three metallocenes and OsO4), ωB97M-V is off by a mean of 0.31 Å³ (3.6%), which passes the limit of 6% that was set beforehand, as do its trends. It had no case like this one, so this counts as unchecked."], "vertical_ionisation_energy_eV": {"ωB97M-V": 9.81, "PBE0-D3(BJ)": 9.71, "r²SCAN-D4": 9.62, "B2GP-PLYP-D3(BJ)": 9.75, "CCSD(T)": 9.8}, "Hartree–Fock_orbitals_[binding_eV,kinetic_eV,electrons]": [[10.3, 22.1, 2, "moved to the ionisation energy"], [10.9, 14.4, 2], [11.2, 28.6, 2], [17.2, 40.9, 2], [20.7, 79.6, 2], [21.2, 77.8, 2], [24.1, 49.0, 2], [26.9, 45.2, 2], [47.0, 100.8, 2], [311.3, 436.8, 2], [718.3, 1013.4, 2]], "BEB_cross_section_Å²": {"10 eV": 0.0306, "12 eV": 0.64, "15 eV": 1.9, "20 eV": 3.53, "30 eV": 5.67, "50 eV": 7.28, "70 eV": 7.52, "100 eV": 7.2, "200 eV": 5.63, "500 eV": 3.3, "1000 eV": 2.0}, "its_peak": {"eV": 68, "Å²": 7.52}, "BEB_rate_coefficient_for_Maxwellian_electrons_m³_per_s": {"kT = 2 eV": {"value": 3.1e-16, "with_the_methods'_highest_and_lowest_ionisation_energies": [3.1e-16, 3.3e-16]}, "kT = 3 eV": {"value": 2.3e-15, "with_the_methods'_highest_and_lowest_ionisation_energies": [2.3e-15, 2.4e-15]}, "kT = 5 eV": {"value": 1.3e-14, "with_the_methods'_highest_and_lowest_ionisation_energies": [1.3e-14, 1.4e-14]}, "kT = 10 eV": {"value": 6e-14, "with_the_methods'_highest_and_lowest_ionisation_energies": [6e-14, 6.1e-14]}}, "on_G₀W₀'s_levels": {"G₀W₀_levels_[binding_eV,kinetic_eV,electrons,make-up]": [[9.9, 32.2, 2, "49% I 5p, 28% C 2p"], [10.7, 16.4, 2, "89% I 5p"], [10.7, 23.9, 2, "77% I 5p"], [15.7, 43.6, 2, "31% C 2s, 25% I 5p"], [18.3, 76.8, 4, "83% F 2p"], [21.5, 61.7, 2, "50% F 2p, 29% I 5s"], [23.4, 32.8, 2, "50% I 5s"], [40.2, 100.8, 2, "76% F 2s"], [284.7, 435.9, 2, "100% C 1s", "DFT's"], [676.6, 1012.8, 2, "100% F 1s", "DFT's"]], "BEB_cross_section_Å²": {"10 eV": 0.00829, "12 eV": 0.651, "15 eV": 1.88, "20 eV": 3.6, "30 eV": 5.99, "50 eV": 7.75, "70 eV": 8.03, "100 eV": 7.71, "200 eV": 6.06, "500 eV": 3.55, "1000 eV": 2.15}, "its_peak": {"eV": 69, "Å²": 8.03}, "BEB_rate_coefficient_for_Maxwellian_electrons_m³_per_s": {"kT = 2 eV": 3e-16, "kT = 3 eV": 2.3e-15, "kT = 5 eV": 1.4e-14, "kT = 10 eV": 6.3e-14}, "agreement": "Its first level, at 9.94 eV, is within 1% of ωB97M-V's vertical ionisation energy without its spin–orbit shift. Its peak is 7% above that on Hartree–Fock's levels, and its rate at kT = 3 eV is within 1% of theirs."}, "in_ωB97M-V": {"dipole_moment_D": 0.68, "mean_polarisability_Å³": 7.72}, "atoms_in_ωB97X-D3(BJ)_Å": "C 0.000 0.000 0.000; F -0.048 -1.275 0.184; I 1.757 0.718 0.982", "run_times": ["ωB97X-D3(BJ) relaxations of a neutral species, with its vibrations, and its single points in four functionals and with spin–orbit coupling, and its ions at that structure, its Hartree–Fock orbitals and its dipole in small fields, in PySCF (3 atoms): 139 s on 4 vCPUs (AMD EPYC).", "ωB97X-D3(BJ) single points of a neutral and its cation, with the neutral's Hartree–Fock orbitals and G0W0 levels, in PySCF (3 atoms): 21 s on 4 vCPUs (Intel Xeon)."]}